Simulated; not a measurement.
{"formula": "O", "space_group": "Fmmm", "property": "relaxed structure and formation energy", "method": {"name": "r²SCAN+rVV10", "program": "dft", "known_error": "On crystals of molecules or chains in our tests, it missed measured formation enthalpies by 0.07 eV per atom and volumes by 3% on average. Its competing phases and elements may have used any of our builds. Put on one zero, their energies agreed within 0.13 meV per atom in nine of ten, but about one magnetic run in fifty ended in another state."}, "notes": ["DFT took every step of the relaxation. No distortion of lower symmetry was looked for, except any that an order of spins or orbitals brings, so the crystal may be unstable against one.", "The hull is built from a list of measured and predicted phases of these elements, in the same method. Most of those were relaxed by a learned potential and then loosely by DFT, which in a few left the potential's cell as it was.", "Its gap is called direct or indirect in the zone of the magnetic cell, which is twice as large as the crystal's primitive cell and folds its bands.", "Where the moments lie on non-metals, the gap in r²SCAN+rVV10 can be far narrower than a hybrid functional's.", "r²SCAN+rVV10 can choose the wrong magnetic order, or give one to a crystal that really has none."], "caution": "Some of these results are doubtful; see the notes after them.", "values": {"formation_energy_eV_per_atom": -0.089, "energy_above_hull_meV_per_atom": 0, "cohesive_energy_eV_per_atom": 2.94, "band_gap_eV": 2.5, "gap_is_direct": false, "least_direct_gap_eV": 2.53, "density_g_per_cm3": 1.94, "volume_Å3_per_atom": 13.69, "magnetic_order": "antiferromagnetic", "kind_of_order_is_decided_in_this_method": true, "net_moment_μB_per_formula_unit": 0.0, "dimensions_of_bonding": 0, "is_polar": false, "nearest_neighbours_Å": {"O–O": 1.21}, "neighbours": {"O": "1 O at 1.21 Å"}}, "measured": ["Measured on O (solid): cohesive energy 2.6 eV per atom (0 K).", "Measured on O2 (solid, Pm-3n): cohesive energy 2.6 eV per atom (at melting point, not 0 K).", "Measured on O2 (solid): density 1.33 g/cm³ (55 K, from structural data).", "Measured on O2 (solid, Pm-3n): density 1.3587 g/cm³ (54.361 K, solid at triple point)."], "structure": {"cell": {"a": 3.349, "b": 4.435, "c": 7.37}, "sites": [["O", "8i", 0, 0, 0.0818]], "relaxed_in": "r²SCAN+rVV10", "before_relaxation": {"source": "a calculated one from the Materials Project", "space_group": "C2/m", "cell": {"a": 5.703, "b": 3.325, "c": 4.363, "beta": 123.29}, "sites": [["O", "4i", 0.0255, 0, 0.1556]]}}, "notes_on_the_results": {"notes": ["The crystal's relaxation began in space group C2/m with 2 atoms in the primitive cell, and ended within 0.03 Å of the higher symmetry of space group Fmmm.", "The strongest bonds, judged by their lengths, form separate O₂ groups, and the shortest contact between those is O–O at 2.78 Å.", "Started from a learned potential's guess instead, DFT relaxes the crystal into another form, which isn't clearly lower.", "The formation energy is relative to O₂ molecules.", "Another structure of this formula, one from the Materials Project in space group C2/m, lies 21 meV per atom above the crystal."]}, "run_times": {"relaxation_and_ground_state": ["r²SCAN+rVV10 single point, 27 runs: from 1 s (2 atoms, 160 k-points, light settings) to 4 s (4 atoms, 180 k-points, spin-polarised) on 4 vCPUs (AMD EPYC), summing to 66 s.", "r²SCAN+rVV10 relaxation, 13 runs: from 3 s (2 atoms, 4,400 k-points, 2 steps) to 28 s (4 atoms, 180 k-points, spin-polarised, 26 steps) on 16 vCPUs (Intel Xeon), summing to 1.9 min.", "r²SCAN+rVV10 relaxation, 6 runs (spin-polarised): from 3 s (4 atoms, 150 k-points, 2 steps) to 13 s (4 atoms, 160 k-points, 24 steps) on 4 vCPUs (AMD EPYC), summing to 37 s.", "r²SCAN+rVV10 single point with band energies, 2 runs (4 atoms, 648 k-points, spin-polarised): 5 s (bands at 484 k-points) and 5 s (bands at 14 k-points) on 16 vCPUs (Intel Xeon).", "Together these used 41 vCPU-minutes."]}}